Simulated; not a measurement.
{"formula": "In2HfF11", "space_group": "Ibam", "property": "Bader charges", "method": {"name": "r²SCAN, with Bader's analysis of the density", "program": "our DFT code", "known_error": "In our tests on over 100 crystals, our DFT code's and VASP's mean charges of an element differed by 0.01 e in the median, and by about 0.3 e at most, in perchlorates, where our DFT code's match a calculation with all the electrons."}, "notes": ["Sites are numbered by element in the order of the structure's list, and are given only where an element's atoms differ by 0.05 e or more.", "A Bader charge is not an oxidation state: in a salt it's usually smaller, and in an alloy it also counts how the atoms share the space.", "Our own script averages the atoms' charges, and gives any maximum of the density on a bond between two like atoms of a non-metal or metalloid to those atoms.", "The values leave out spin–orbit coupling.", "The remaining notes are on the crystal's structure and ground state.", "Where the moments lie on non-metals, the gap in r²SCAN can be far narrower than a hybrid functional's.", "r²SCAN can choose the wrong magnetic order, or give one to a crystal that really has none."], "caution": "The crystal's structure or ground state is in some doubt; see the notes after the results.", "values": {"mean_charges_e": {"In": 2.28, "Hf": 2.98, "F": -0.69}, "charges_of_unlike_sites_e": {"F1": -0.33, "F2": -0.61, "F3": -0.75, "F4": -0.75}, "mean_basin_volumes_Å3": {"In": 10.8, "Hf": 9.3, "F": 13.9}}, "structure": {"cell": {"a": 7.791, "b": 9.784, "c": 10.275}, "sites": [["In", "8j", 0.1661, 0.305, 0], ["Hf", "4a", 0, 0, 0.25], ["F", "4d", 0.5, 0, 0], ["F", "8j", 0.1067, 0.6897, 0], ["F", "16k", 0.0973, 0.1662, 0.1457], ["F", "16k", 0.2078, 0.0728, 0.3638]], "relaxed_in": "r²SCAN", "starting_structure": "a calculated one from the Alexandria database"}, "ground_state": {"method": "r²SCAN", "program": "our DFT code", "energy_above_hull_meV_per_atom": 83, "magnetic_order": "ferromagnetic", "kind_of_order_is_decided_in_this_method": false}, "notes_on_the_results": {"notes": ["The basins leave out 6% of the cell, where the density is under 0.001 electrons per bohr³.", "The remaining notes are on the crystal's structure and ground state.", "The magnetic order is undecided, since the lowest states are too close to rank with confidence."]}, "run_times": {"this_property": ["Our DFT code, r²SCAN single point with Bader charges (28 atoms, 128 k-points, spin-polarised): 45 s on 16 vCPUs (AMD EPYC)."]}}